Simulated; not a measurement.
{"formula": "SrCaZn2", "space_group": "Amm2", "property": "orbital make-up of the electronic states", "method": {"name": "r²SCAN, with Löwdin's projections of the states", "program": "our DFT code", "known_error": "In our tests on 61 crystals, our DFT code and VASP agreed within 0.05 eV on a centre and 1 point on a share nine times in ten, but another choice of orbitals often changes a share by 10 to 60% of itself, and typically moves a centre by 0.1 eV, or by 0.3 for an early metal's d and 0.7 for a metal's p."}, "notes": ["Our DFT code projects the states on free atoms' orbitals, made orthogonal by Löwdin's method, and our own script averages over energy, so counts and shares are approximate.", "A shell's centre is the mean energy of the middle 80% of its filled states, over all its element's atoms, and its marks are the means around their 10% and 90% points. Its count includes its share of the bonds, so a formally empty shell has one too.", "In our tests against measurement (in arXiv:1505.05245 and arXiv:2007.11150), r²SCAN put the d states of Zn and Cd 1.6 to 3.2 eV too high.", "Energies are from the Fermi level, and states are counted down to −17 eV. A shell may have gaps between its marks, so its centre is a mean and needn't be a level. Weight in a distant band can pull a mark far out, and the centre too.", "Densities of states are of both spins, and are converged to about 5%, except beside narrow peaks and in dips. Those at the Fermi level are averaged over about 0.1 eV, so beside a steep edge they take in its tail.", "The empty d shells of Sr and Ca are projected on for the shares, and not for the counts.", "The d shells of Sr and Ca are wide enough to take in part of the neighbours' states, so their weight at the Fermi level can be too high."], "caution": "Some of these results are doubtful; see the notes after them.", "values": {"filled_shells": {"Zn 3d": {"electrons_per_atom": 10.0, "centre_eV": -7.35, "lower_mark_eV": -7.7, "upper_mark_eV": -7.1}}, "states_at_the_fermi_level_per_eV_per_atom": 0.77, "mean_states_per_eV_per_atom_in_ranges_from_the_fermi_level": {"−1.5 to 0 eV": 0.52, "−0.3 to 0 eV": 0.69, "0 to 0.3 eV": 0.87, "0 to 1.5 eV": 0.84}, "shares_at_the_fermi_level_percent": {"Sr 4d": 33, "Ca 3d": 22, "the rest": 44}, "states_at_the_fermi_level_per_eV_per_atom_of_its_element": {"Sr 4d": 1.02, "Ca 3d": 0.68, "Zn 3d": 0.006}}, "structure": {"cell": {"a": 4.485, "b": 4.468, "c": 11.511}, "sites": [["Sr", "2a", 0, 0, 0], ["Ca", "2b", 0.5, 0, 0.2869], ["Zn", "2a", 0, 0, 0.7087], ["Zn", "2b", 0.5, 0, 0.596]], "relaxed_in": "r²SCAN", "starting_structure": "a calculated one from the Alexandria database"}, "ground_state": {"method": "r²SCAN", "program": "our DFT code", "energy_above_hull_meV_per_atom": 24, "magnetic_order": "none"}, "notes_on_the_results": {"notes": ["Within 1.5 eV of the Fermi level the density of states, per eV and atom and averaged over about 0.1 eV, is highest (0.91) at +1.05 eV. Within 1.5 eV of the Fermi level it is lowest (0.36) at −1.30 eV.", "The rest of the states lies in shells that aren't named, such as most elements' outer s, or in no orbital, as between the atoms. At the Fermi level it is so large that the named shells are a poor description. Most metals' empty p shells aren't projected on, so their neighbours' counts and shares take in part of that weight."]}, "run_times": {"this_property": ["Our DFT code, r²SCAN single point with density of states, 2 runs (4 atoms, 648 k-points, 3,840-point k-mesh for the density of states): 24 to 25 s each on 16 vCPUs (AMD EPYC).", "Of these, the runs added for the analysis of the shells (methods run: r²SCAN) used 6.4 vCPU-minutes.", "Of these, the runs added for the analysis of the Fermi level (methods run: r²SCAN) used 6.7 vCPU-minutes.", "A calculation may also rest on runs that weren't added for it."]}}